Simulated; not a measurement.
{"formula": "Rb2TlNbCl6", "space_group": "I4/m", "property": "effective masses", "method": {"name": "r²SCAN+rVV10 without spin–orbit coupling or phonons, as the bare bands' conductivity masses, averaged over each edge's carriers at 300 K", "program": "The DFT code and BoltzTraP2 26.3.1"}, "notes": ["A carrier's mass is the harmonic mean over directions.", "The distance to the next band is the least at one k-point, among the states within 0.1 eV of the edge.", "The masses are averaged over magnetic domains.", "Spin–orbit coupling on its heavy atoms can change the masses markedly.", "The moments are held in their order, which a real crystal may have lost at 300 K. Another order, even of nearly the same energy, can halve or double a heavy mass.", "Values are capped at 50 mₑ. A heavier mass is only rough, and the interpolation's noise can make it far too light.", "The remaining notes are on the crystal's structure and ground state.", "Without a U, the gap in r²SCAN+rVV10 of a compound with moments on an open d shell can be several times too narrow.", "r²SCAN+rVV10 can choose the wrong magnetic order, or give one to a crystal that really has none."], "caution": "Some of these results are doubtful; see the notes after them.", "values": {"electron_mass_mₑ": 4.4, "electron_masses_by_direction_mₑ": {"in the ab plane": 2.9, "along c": "over 50"}, "electron_density_of_states_mass_mₑ": 6.6, "effective_density_of_conduction_states_at_300_K_per_cm3": 4.3e+20, "distance_to_the_next_conduction_band_of_its_spin_eV": 0.78, "hole_mass_mₑ": 19, "hole_masses_by_direction_mₑ": {"in the ab plane": 27, "along c": 12}, "hole_density_of_states_mass_mₑ": 14, "effective_density_of_valence_states_at_300_K_per_cm3": 1.3e+21, "distance_to_the_next_valence_band_of_its_spin_eV": 0.01}, "structure": {"cell": {"a": 7.414, "c": 11.221}, "sites": [["Rb", "4d", 0, 0.5, 0.25], ["Tl", "2a", 0, 0, 0], ["Nb", "2b", 0, 0, 0.5], ["Cl", "4e", 0, 0, 0.2732], ["Cl", "8h", 0.1982, 0.3591, 0]], "relaxed_in": "r²SCAN+rVV10", "starting_structure": "a calculated one from the Open Quantum Materials Database"}, "ground_state": {"method": "r²SCAN+rVV10", "program": "dft", "energy_above_hull_meV_per_atom": 59, "magnetic_order": "antiferromagnetic", "kind_of_order_is_decided_in_this_method": false}, "notes_on_the_results": {"notes": ["Electrons: 2.94 mₑ in the ab plane and 210 along c, with a harmonic mean of 4.38. Their density-of-states mass, with all bands and valleys, is 6.64 mₑ. At the edge's own wavevector, the next band of its spin lies 0.78 eV higher. Among the states within 0.1 eV of the edge, that vertical distance is no smaller.", "The gap of these bands, 0.59 eV, is well under HSE06's, 1.75, so their edges may be other states than the real ones, or have other shapes.", "The magnetic cell is twice as large as the crystal's primitive cell. That folds the bands, so the next band can be the same one, brought from another wavevector.", "The remaining notes are on the crystal's structure and ground state.", "The magnetic order is undecided, since the lowest states are too close to rank with confidence. The spins lie 7.4 Å or more apart and hardly couple, so they would be paramagnetic at all but the lowest temperatures.", "The gap depends on the order: in r²SCAN+rVV10 and on the same k-points, another state, with a net moment of 2.0 μB per formula unit, has a gap that is 0.06 eV narrower."], "on_the_method": {"known_error": "We have no test on magnets or on bands as narrow as its electrons' and holes', whose masses depend strongly on the functional, and whose real carriers often hop as small polarons."}}, "run_times": {"this_property": ["r²SCAN+rVV10 single point with band energies, 5 runs (20 atoms, 64 k-points, spin-polarised): from 30 s (bands at 56 k-points) to 7.5 min (bands at 320 k-points) on 16 vCPUs (Intel Xeon), summing to 18 min.", "BoltzTraP2, band interpolation and Boltzmann transport (20 atoms, 6 bands, 371 irreducible k-points): 4 s on 4 vCPUs (Intel Xeon).", "Together these used 4.9 vCPU-hours."]}}